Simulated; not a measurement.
{"material": "amorphous Ni₄₀Pd₄₀P₂₀", "nominal_atomic_percent": {"Ni": 40.0, "P": 20.0, "Pd": 40.0}, "how_its_cells_were_made": "The learned potential PET-MAD-S 1.6 cooled 6 melts of about 100 atoms (starting temperature 1600 to 1800 K) at 17 to 19 K/ps, with its pressure corrected to DFT's, to 45% of their starting temperature, and then to 300 K in a few ps. VASP, in r²SCAN at one k-point, without spin, then relaxed each glass's atoms and volume at 0 K. So fast a quench leaves more disorder than a real glass has, and the composition may really crystallise or unmix.", "cell": "Number 1 of 6. One cell's values scatter about the glass's.", "atoms_in_the_cell": {"Ni": 40, "P": 20, "Pd": 40}, "structure": {"method": "A learned potential's quench, relaxed in r²SCAN by VASP.", "cubic_cell_side_angstrom": 10.879, "positions_angstrom": {"Ni": [[2.26, 5.55, 2.3], [9.54, 5.15, 7.78], [9.6, 10.68, 4.75], [6.8, 7.74, 0.19], [3.01, 6.45, 7.2], [5.3, 0.13, 3.63], [4.06, 4.86, 5.59], [8.93, 3.77, 2.57], [9.98, 3.11, 0.48], [1.37, 4.18, 0.31], [10.19, 5.31, 10.33], [6.57, 7.56, 2.66], [2.0, 6.31, 4.8], [6.12, 8.87, 4.69], [0.25, 6.74, 6.66], [6.18, 9.66, 9.37], [4.43, 7.07, 1.12], [1.26, 10.0, 6.5], [5.31, 5.1, 10.44], [8.83, 3.45, 9.27], [6.91, 5.14, 3.32], [5.09, 5.11, 7.93], [7.43, 3.91, 0.67], [3.42, 1.36, 4.96], [6.51, 4.73, 5.75], [6.71, 8.95, 7.09], [5.86, 7.26, 8.73], [5.46, 2.99, 4.35], [8.82, 7.65, 3.92], [0.37, 4.69, 3.71], [3.62, 6.61, 9.51], [10.47, 0.77, 10.69], [3.61, 10.1, 10.44], [0.06, 6.88, 2.41], [0.56, 8.57, 4.66], [7.68, 6.61, 6.94], [8.15, 1.66, 10.7], [2.32, 2.2, 7.11], [7.34, 1.21, 4.85], [8.63, 6.12, 1.54]], "P": [[9.53, 1.48, 8.8], [6.33, 0.71, 10.24], [10.67, 6.59, 4.52], [6.96, 6.76, 4.81], [10.63, 4.89, 1.61], [3.03, 4.25, 7.35], [7.26, 4.59, 7.84], [8.46, 8.32, 1.74], [4.71, 8.32, 10.22], [2.01, 8.02, 6.24], [7.75, 10.12, 5.64], [6.47, 5.8, 1.24], [1.36, 2.33, 5.07], [4.62, 8.86, 2.96], [7.65, 3.29, 4.31], [4.32, 1.91, 2.88], [3.18, 0.19, 6.87], [10.26, 6.92, 8.75], [0.77, 0.39, 1.7], [3.27, 5.19, 0.38]], "Pd": [[4.45, 0.92, 8.79], [7.74, 5.74, 9.77], [7.63, 0.46, 7.94], [9.43, 8.68, 6.38], [1.14, 0.23, 4.07], [0.51, 2.81, 9.07], [0.77, 4.18, 6.32], [10.15, 10.11, 8.69], [4.72, 1.83, 0.57], [5.65, 9.94, 1.14], [1.68, 6.96, 0.25], [5.16, 7.13, 6.25], [0.87, 2.6, 2.36], [2.37, 8.23, 2.65], [10.71, 1.21, 6.8], [4.94, 2.75, 6.81], [1.28, 9.63, 0.21], [4.77, 4.22, 1.99], [9.05, 5.16, 5.17], [1.78, 0.2, 8.76], [3.41, 9.39, 4.98], [8.33, 8.21, 8.87], [10.43, 9.41, 2.46], [10.07, 7.86, 0.07], [6.86, 1.98, 2.33], [3.94, 9.01, 7.9], [2.07, 1.58, 0.12], [9.95, 2.4, 4.52], [3.13, 10.87, 2.13], [6.28, 2.97, 9.3], [1.36, 5.35, 8.79], [8.29, 2.86, 6.73], [1.3, 8.22, 8.61], [3.39, 3.51, 9.5], [2.85, 3.63, 3.84], [5.42, 0.11, 6.24], [8.31, 10.04, 0.16], [9.41, 1.11, 2.14], [4.36, 6.48, 3.67], [7.69, 10.09, 3.06]]}}, "density": {"method": "The volume that VASP's r²SCAN gave after the learned potential's quench.", "known_error": "Against 31 measured amorphous metals it was 3% high on average, and its root-mean-square error in a change was 9%.", "g_per_cm3": 9.32}, "resistivity": {"method": "Calculated by the Kubo–Greenwood formula, in r²SCAN without spin, by our plane-wave PAW DFT code, at 500 eV on a shifted 3×3×3 mesh. The formula's delta function is broadened to a half-width of 0.1 eV at 1/e of its height. The conductivity is averaged over the axes. The structure is VASP's relaxed one, with no thermal motion, so the temperature enters only by the Fermi function. Spin–orbit coupling, localisation beyond the cell, and a real sample's impurities, voids and surfaces are left out.", "known_error": "It narrowly missed our bar on 93 measured amorphous metals with under 40% of Mn, Fe and Co. It was about 10% low on average, and the root-mean-square error of the logarithm was 26% (32% among films), against 53% for one constant. By a split made afterwards, the 71 that are based on transition metals give 21% against 28%, with 83% of clearly different pairs in the right order, where our bar is 85%. All ten that measure over 300 µΩ cm came out at 0.4 to 0.7 of that. Only one of the 93 held nitrogen, and none was a boride or phosphide of an early transition metal.", "at_300_k_microohm_cm": 126.0, "at_other_broadenings_microohm_cm": {"0.05 eV": 130.0, "0.2 eV": 130.0, "0.4 eV": 140.0}, "notes_on_the_results": {"cautions": ["Among the checked alloys that were calculated at 100 to 200 µΩ cm, one constant did as well as this method (22%), so a small difference from another such alloy may not be real."]}}, "density_of_states": {"method": "Our sums over the same levels, in r²SCAN without spin, by our plane-wave PAW DFT code, each broadened by exp(−x²/s²) with s = 0.15 eV, and counting both spins.", "known_error": "It wasn't checked against measurements. A measured Sommerfeld coefficient is larger than the bare one, by the electrons' coupling to vibrations and spins.", "at_the_fermi_level_per_ev_and_atom": 0.62}, "run_times": ["r²SCAN ground state and Kubo–Greenwood sums in our DFT code (100 atoms): 209 s on 16 vCPUs (AMD EPYC)."]}